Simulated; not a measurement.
{"formula": "LaMnN2", "space_group": "Pmmn", "property": "surface energy and band edges", "of": {"face": "(0 0 1)", "termination": "N, with La at 0.14 Å beneath it as cut"}, "method": {"name": "r²SCAN on a slab, with HSE06 for the band edges that are marked so", "program": "dft", "known_error": "Magnets with a gap are untested, and on ten faces of other crystals ionisation energies were on average 0.8 eV too low in r²SCAN and 0.4 eV off in HSE06, and up to 1.7 and 1.1 too low."}, "notes": ["The slab was started in the crystal's magnetic order, and no other was tried at the face.", "The moments are sizes, for each element's outermost atoms, however deep those lie. Each is within a sphere whose radius is about 0.4 of its atom's shortest bond, so a change in that bond at the face changes the value by that alone.", "The cut breaks 14.5 La–N (2.49 Å) bonds per nm², besides 28.9 La–La (3.72 Å) contacts, for the two new faces together.", "The slab's atoms weren't shaken in DFT, so any distortion that orders the orbitals at the face may have been missed. In our tests with a U on six faces whose ions have a choice of orbitals, shaking lowered two surface energies, by 12 and 23%.", "The slab is bare and stoichiometric. A learned potential (PET-OMat) chose its cut and starting positions, from which r²SCAN relaxed it, with its middle held. A reconstruction may have been missed.", "The remaining notes are on the crystal's structure and ground state.", "r²SCAN can choose the wrong magnetic order, or give one to a crystal that really has none."], "caution": "The crystal's structure or ground state is in some doubt; see the notes after the results.", "structure": {"origin_choice": 2, "cell": {"a": 3.547, "b": 3.896, "c": 7.774}, "sites": [["La", "2a", 0.25, 0.25, 0.1693], ["Mn", "2a", 0.25, 0.25, 0.5868], ["N", "2a", 0.25, 0.25, 0.8485], ["N", "2b", 0.25, 0.75, 0.5649]], "relaxed_in": "r²SCAN", "starting_structure": "a calculated one, made by putting other elements into a structure from the Materials Project or the Crystallography Open Database and relaxing it with the learned potential PET-OMat", "slab": {"atoms": 48, "thickness_A": 23.3, "surface_cell": {"a": 5.27, "b": 5.27, "gamma": 95.4}}}, "values": {"surface_energy_J_per_m2": 1.08, "ionisation_energy_eV": 2.65, "electron_affinity_eV": 2.17, "ionisation_energy_hse06_eV": 3.25, "electron_affinity_hse06_eV": 2.1, "gap_at_face_eV": 0.47, "tensile_surface_stress_averaged_over_directions_N_per_m": 3.4, "outer_atoms_move_out_from_slab_middle_A": {"N": -0.05}, "moment_within_spheres_of_topmost_atoms_μB": {"Mn": 2.91}, "their_moment_within_spheres_in_the_crystal_μB": {"Mn": 2.93}}, "ground_state": {"method": "r²SCAN", "program": "dft", "energy_above_hull_meV_per_atom": 0, "magnetic_order": "antiferromagnetic"}, "notes_on_the_results": {"notes": ["The remaining notes are on the crystal's structure and ground state.", "Without a U, the gap in r²SCAN of a compound with moments on an open d shell can be several times too narrow."]}, "run_times": {"this_property": ["The learned potential PET-OMat, first guess at the structure, which DFT may not use (16 atoms): 11 s on 4 vCPUs (AMD EPYC).", "The learned potential PET-OMat, screening and relaxations of candidate slabs, 4 runs (at most 96 atoms): from 32 s (1 face) to 6.0 min (12 faces) on 16 vCPUs (AMD EPYC), summing to 8.1 min.", "r²SCAN relaxation in a fixed cell, 6 runs (spin-polarised, cell with vacuum): from 36 s (48 atoms, 9 k-points, 7 steps) to 2.5 min (96 atoms, 9 k-points, 8 steps) on 16 vCPUs, summing to 8.6 min.", "r²SCAN single point, 12 runs (spin-polarised): from 8 s (16 atoms, 180 k-points) to 4.0 min (80 atoms, 16 k-points, cell with vacuum) on 16 vCPUs, summing to 11 min.", "r²SCAN single point with band energies, 4 runs (spin-polarised): from 15 s (16 atoms, 108 k-points, bands at 1 k-point) to 6.3 min (96 atoms, 12 k-points, bands at 17 k-points, cell with vacuum) on 16 vCPUs, summing to 10 min.", "r²SCAN single point with band energies (16 atoms, 32 k-points, bands at 1 k-point, spin-polarised): 18 s on 4 vCPUs (Intel Xeon).", "HSE06 single point with band energies (16 atoms, 32 k-points, bands at 4 k-points, spin-polarised): 30 s on 16 vCPUs (AMD EPYC).", "HSE06 single point, 3 runs (spin-polarised, cell with vacuum): from 3.5 min (48 atoms, 9 k-points) to 11 min (64 atoms, 6 k-points) on 16 vCPUs, summing to 20 min.", "Together these used 16 vCPU-hours.", "These runs were for 3 cuts of its faces together."]}}